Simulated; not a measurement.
{"formula": "GaSnMoO6", "space_group": "P4_2nm", "property": "altermagnetism and spin splitting", "method": {"name": "r²SCAN+U (U = 2.7 eV on Mo)", "program": "dft", "known_error": "Its classing of a given order agreed with a second analysis for all 137 antiferromagnets in our tests, and r²SCAN overstated the largest splitting by 40% in the one metal that we set against photoemission (Yang et al., arXiv:2405.12575)."}, "notes": ["A mean splitting is over a k-mesh with points where symmetry allows no splitting, which in our tests made it typically 5% too low, and can hide most of a small one.", "The remaining notes are on the crystal's structure and ground state.", "The gap in r²SCAN+U may be too narrow, but a U on Mo or W can also open a gap in a crystal that is really a metal.", "r²SCAN+U can choose the wrong magnetic order, or give one to a crystal that really has none.", "A U can give moments to a compound with one d electron that really has none, as it does the metal SrVO₃, and VO₂, whose ions really pair."], "values": {"is_altermagnet": true, "largest_spin_moment_within_a_sphere_μB": 0.57, "wave_type": "d", "mean_splitting_in_the_top_1_eV_of_filled_states_eV": 0.049, "mean_splitting_in_the_bottom_1_eV_of_empty_states_eV": 0.1, "largest_splitting_in_those_filled_states_eV": 0.403, "is_clearly_below_other_sorts_of_order": true, "best_other_order_less_best_altermagnet_meV_per_magnetic_atom": 4.5}, "structure": {"cell": {"a": 4.612, "c": 9.358}, "sites": [["Ga", "2a", 0, 0, 0], ["Sn", "2a", 0, 0, 0.334], ["Mo", "2a", 0, 0, 0.6672], ["O", "4c", 0.1885, 0.1885, 0.8338], ["O", "4c", 0.1989, 0.1989, 0.5057], ["O", "4c", 0.2032, 0.2032, 0.163]], "relaxed_in": "r²SCAN+U (U = 2.7 eV on Mo)", "starting_structure": "a calculated one from the Alexandria database"}, "ground_state": {"method": "r²SCAN+U", "program": "dft", "energy_above_hull_meV_per_atom": 14, "magnetic_order": "antiferromagnetic"}, "notes_on_the_results": {"notes": ["In the calculated order, spins are parallel out to 4.61 Å, and opposed in all of the Mo–Mo pairs at 5.70 Å and in none at 6.52 Å. The real crystal's pattern can be another.", "It is an altermagnet, of d-wave type. No translation or inversion takes one spin's atoms to the other's, but a fourfold screw rotation does. So the two spins' bands are split, with a sign that changes across two surfaces through Γ. Of the orders that were searched, the best that isn't an altermagnet lies 4.5 meV per Mo higher. That compares the best order of each sort on the structure and k-points of the search's rougher runs, and so leaves out what each gains by relaxing. An order that alternates from cell to cell is no altermagnet. For each of the 5 distinct ways to double the cell, the one that is most like this order was also run, with no atom moved from this order's own relaxed structure. The lowest of those, which alternates across the (100) planes, lies 6.3 meV per Mo higher. The energy that is given for the best other order counts the lowest of the doubled cells too.", "The splittings leave out spin–orbit coupling, and are between each band and the same band of the other spin at its k-point. The largest splitting found in the top 1 eV of the filled states is 0.40 eV, between −0.41 and 0.00 eV from the valence top, at a point near k = (0.25, 0.25, 0). Bands are paired in order of energy, which understates a splitting where they cross. Here k is in the reciprocal axes of the conventional cell."]}, "run_times": {"this_property": ["r²SCAN+U single point (18 atoms, 128 k-points, spin-polarised): 46 s on 4 vCPUs (AMD EPYC).", "r²SCAN+U single point, 5 runs (36 atoms, 64 k-points, spin-polarised): 19 to 43 s each on 16 vCPUs (AMD EPYC), summing to 2.7 min.", "Together these used 46 vCPU-minutes."]}}